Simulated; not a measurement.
{"formula": "ScOCl", "space_group": "Pmmn", "property": "lattice thermal conductivity", "of": {"temperature_K": 300}, "method": {"name": "the phonons' Boltzmann equation with three-phonon, four-phonon and isotope scattering, and wave-like tunnelling between branches, on forces from r²SCAN+rVV10", "program": "The DFT code, phono3py 4.13 and FourPhonon 1.3, with our own scripts for the force constants", "known_error": "In our test of r²SCAN+rVV10 near 300 K on 14 crystals of layers or chains, and none of molecules, it was typically a factor of 1.4 from the measured value, and mostly too high."}, "notes": ["The crystal is taken as perfectly ordered, and any mixing of its elements on one kind of site, as in a solid solution, would usually lower the conductivity, and greatly if their masses differ widely.", "The conductivity is a mean over directions, for the perfect lattice as it is at 0 K, whether or not that survives to this temperature.", "The force constants were fitted to the forces in 156 randomly displaced supercells, with Born charges found by perturbation theory with r²SCAN.", "Across weak bonds the value is the least sure: in three layered crystals, other random supercells moved it by 11 to 24%, and the ratio of the best direction to the worst by up to 37%.", "The strongest bonds set the cubic forces' share, which says little of a loosely held atom.", "The carriers' medians are weighted by the heat that each mode carries, and that of the free path needn't be the product of the other two. These medians follow whichever modes still carry the heat, so more scattering can raise them.", "The carriers' speed along a direction is only its part that way, and the figures that name no direction are of the mean.", "Branches are counted from the lowest at each wavevector.", "The phonons' mesh has 1,995 wavevectors, and a listed mode's share of the heat is that of all its equivalent wavevectors together. The modes nearest Γ also stand for the longer waves that the mesh misses, so their shares, and those of the lowest frequencies, depend on the mesh. The four-phonon rates are sampled at random, so the lifetime and share of a mode that is scattered mostly that way can be far off.", "Tunnelling between branches is in the conductivity, and is left out of the shares of the heat and of the medians.", "The grains' walls are taken to scatter every phonon. The values by axis within one grain have the bulk crystal's tunnelling.", "Wavevectors q are in the reciprocal axes of the conventional cell.", "The remaining notes are on the crystal's structure and ground state.", "The gap in r²SCAN+rVV10 is typically 20 to 30% too narrow, by our tests."], "values": {"conductivity_W_per_m_K": 8.7, "conductivity_by_axis_W_per_m_K": {"a": 14, "b": 11, "c": 1.1}, "isotopically_pure_conductivity_W_per_m_K": 8.8, "conductivity_in_100_nm_grains_W_per_m_K": 6.3, "conductivity_by_axis_within_one_100_nm_grain_W_per_m_K": {"a": 10, "b": 8.0, "c": 0.63}, "frequency_below_which_heat_is_carried_in_100_nm_grains_cm-1": {"50%": 143, "90%": 418}, "percent_of_heat_by_the_lowest_three_branches_in_100_nm_grains": 38, "lattice_thermal_diffusivity_mm2_per_s": 4.7, "isochoric_heat_capacity_MJ_per_m3_K": 1.85, "heat_carriers": {"median_free_path_nm": 15, "median_speed_km_per_s": 3.4, "median_lifetime_ps": 4.4, "percent_of_heat_capacity_that_carries_half_the_heat": 4.4}, "heat_carriers_along_the_best_direction": {"median_speed_km_per_s": 3.1, "median_lifetime_ps": 4.3, "percent_of_heat_capacity_that_carries_half_the_heat": 3.0}, "heat_carriers_along_the_worst_direction": {"median_speed_km_per_s": 1.8, "median_lifetime_ps": 35, "percent_of_heat_capacity_that_carries_half_the_heat": 0.1}, "frequency_below_which_heat_is_carried_cm-1": {"50%": 112, "90%": 387}, "percent_of_heat_by_frequency_cm-1": {"0 to 50": 29, "50 to 100": 16, "100 to 150": 20, "150 to 200": 11, "200 to 250": 4, "250 to 300": 5, "300 to 350": 3, "350 to 400": 4, "400 to 450": 4, "450 to 500": 2, "over 500": 3}, "percent_of_heat_by_branch": {"1": 10, "2": 17, "3": 25, "4": 11, "5": 10, "6": 4, "7 to 18": 24}, "modes_that_carry_the_most_heat": [{"branch": 2, "at": "q = (0, 1/15, 0)", "equivalent_wavevectors": 2, "frequency_cm-1": 26, "speed_km_per_s": 4.4, "lifetime_ps": 210, "percent_of_heat": 3.5}, {"branch": 3, "at": "q = (1/19, 0, 0)", "equivalent_wavevectors": 2, "frequency_cm-1": 38, "speed_km_per_s": 7.4, "lifetime_ps": 79, "percent_of_heat": 3.1}, {"branch": 3, "at": "q = (1/19, 0, 1/7)", "equivalent_wavevectors": 4, "frequency_cm-1": 40, "speed_km_per_s": 6.8, "lifetime_ps": 39, "percent_of_heat": 2.6}, {"branch": 2, "at": "q = (1/19, 0, 0)", "equivalent_wavevectors": 2, "frequency_cm-1": 23, "speed_km_per_s": 4.3, "lifetime_ps": 180, "percent_of_heat": 2.4}, {"branch": 2, "at": "q = (0, 1/15, 1/7)", "equivalent_wavevectors": 4, "frequency_cm-1": 29, "speed_km_per_s": 4.1, "lifetime_ps": 72, "percent_of_heat": 1.7}, {"branch": 2, "at": "q = (1/19, 0, 1/7)", "equivalent_wavevectors": 4, "frequency_cm-1": 26, "speed_km_per_s": 4.0, "lifetime_ps": 54, "percent_of_heat": 1.2}, {"branch": 3, "at": "q = (1/19, 1/15, 1/7)", "equivalent_wavevectors": 8, "frequency_cm-1": 53, "speed_km_per_s": 5.3, "lifetime_ps": 17, "percent_of_heat": 1.2}, {"branch": 3, "at": "q = (1/19, 1/15, 0)", "equivalent_wavevectors": 4, "frequency_cm-1": 52, "speed_km_per_s": 5.6, "lifetime_ps": 23, "percent_of_heat": 1.0}], "heat_capacity_weighted_anharmonic_linewidth_percent_of_frequency": 2.1, "cubic_forces_at_classical_thermal_displacements_percent_of_harmonic": 15, "four_phonon_percent_of_heat_carrying_phonons_scattering": 24, "tunnelling_percent_of_conductivity": 2}, "structure": {"origin_choice": 2, "cell": {"a": 3.46, "b": 3.941, "c": 8.097}, "sites": [["Sc", "2a", 0.25, 0.25, 0.1162], ["O", "2b", 0.25, 0.75, 0.0384], ["Cl", "2b", 0.25, 0.75, 0.6606]], "relaxed_in": "r²SCAN+rVV10", "starting_structure": "a calculated one from the Materials Cloud three-dimensional crystals database, as copied in the data set Massive Atomic Diversity"}, "ground_state": {"method": "r²SCAN+rVV10", "program": "dft", "energy_above_hull_meV_per_atom": 18, "magnetic_order": "none"}, "notes_on_the_results": {"notes": ["The conductivity would be 55% higher without four-phonon scattering, and 1% lower in the relaxation-time approximation. The rise without four-phonon scattering is more than those collisions' share suggests, partly since it rests on modes with little other scattering, which are sampled coarsely.", "Our own correction for the longest sound waves, which phono3py's mesh samples poorly, gives 8% of the conductivity.", "Tunnelling isn't calculated again for the mean values without four-phonon scattering, with one isotope of each element and in grains, but is held at 0.19 W/(m K).", "By the fitted force constants, the lowest optical mode at Γ is 78 cm⁻¹, moving the atoms mostly along b, with 100% of its kinetic energy on Cl; and the lowest mode of the waves that double the cell, at q = (0, 0, 1/2), is 29 cm⁻¹, moving the atoms mostly along b, with 58% of its kinetic energy on Sc, 22% on Cl and 21% on O. Under 40 cm⁻¹ the fit can be off by tens of cm⁻¹, and can hide a weak instability.", "A separate calculation of its harmonic spectrum, by frozen waves, found no imaginary mode at its own wavevectors.", "The remaining notes are on the crystal's structure and ground state.", "The crystal lies 18 meV per atom above another structure of this formula, one built by analogy with a form of YOCl, in space group R-3m."]}, "run_times": {"this_property": ["Drawing of randomly displaced supercells: 1 s on 4 vCPUs (AMD EPYC).", "r²SCAN+rVV10 single point, 152 runs: from 7 s (18 atoms, 12 k-points) to 20 s (30 atoms, 8 k-points) on 4 vCPUs (AMD EPYC), summing to 32 min.", "r²SCAN+rVV10 single point, 8 runs (30 atoms, 12 k-points): 5 to 10 s each on 16 vCPUs (AMD EPYC), summing to 69 s.", "r²SCAN DFPT permittivity and Born charges with their ground state (6 atoms, 80 k-points, further k-points of its own for the field's response): 16 s on 4 vCPUs (AMD EPYC).", "phono3py and FourPhonon, phonon Boltzmann transport with three-phonon scattering and randomly sampled four-phonon processes, after a fit of force constants to given forces (6 atoms, 1,995 three-phonon q-points): 4.0 min on 16 vCPUs (AMD EPYC).", "Together these used 3.5 vCPU-hours."]}}